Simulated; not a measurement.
{"property": "core-level binding energies and their shifts (XPS)", "surface": "amorphous SiO₂ with 4.1 Si–CH₃ per nm²", "species": "ZrCp(NMe2)3 ((cyclopentadienyl)tris(dimethylamido)zirconium), adsorbed whole. No atom of it is within bonding distance of the surface, and it has no ordinary hydrogen bond.", "structure_from": "r²SCAN+rVV10 in our DFT code relaxed it, after a search with a learned potential. It's the lowest structure found in which the adsorbate stays whole, and its reactions, which may lead lower, weren't searched for. In that functional it lies at -0.78 eV from the clean slab and the free adsorbate.", "series": ["Core levels after adsorption of compounds of Zr on amorphous SiO₂ with 4.1 Si–CH₃ per nm², changing the ligands", "Core levels after adsorption of ZrCp(NMe2)3 on the metals, nitrides and oxides that meet in selective deposition, changing the surface", "Core levels after adsorption of ZrCp(NMe2)3 on amorphous SiO₂, changing how the surface is ended"], "slab": "The slab was cut from a glass that the learned potential PET-MAD-S 1.6 quenched from the melt, and that r²SCAN+rVV10 relaxed to zero stress. Its lower part is held, and the cut bonds there are capped with H or OH. That potential chose which silanols to condense, and annealed the top, and r²SCAN+rVV10 then chose among several forms. CH₃ took the place of every silanol's OH, and one Si bears two. Here its cell has 54 O, 29 Si, 47 H, 17 C, Zr and 3 N in all, on 1.45 nm², which makes 0.69 of the added species per nm². This is one patch of 1.5 nm² of one glass, whose sites differ from each other and from other patches'. It has strained small rings, and hollows about 5 Å deep. Its CH₃ are crowded, so taking one off can also release strain.", "definition": "A binding energy is the energy that takes one electron out of that atom's core shell, with the other electrons relaxed and the nuclei held, as in the main line of an X-ray photoelectron spectrum (XPS). It counts from the clean face's vacuum level, with the substrate's own lines held where they are on the clean face, as spectra are aligned in practice. A measured spectrum counts from the sample's Fermi level, and so lies several eV lower, so it's the distances between the lines here, the substrate's included, that compare with one. A shift is this line less the other, so that a positive one is a higher binding energy. Its initial-state part is the change in the depth of the shell's Kohn–Sham level without a hole, and its final-state part is the rest, which is negative where the hole is better screened. Satellites, multiplets and vibrations are left out.", "method": "Plane-wave PAW DFT in VASP 6.6.1, in r²SCAN, HSE06 and PBEsol, all on that one structure, with a cutoff of 450 eV, real-space projectors, Gaussian smearing of 0.05 eV, the Γ point, and the Coulomb kernel cut off across the vacuum. The PAW files are O, Si_GW, H, C, Zr_sv and N_GW. Each energy is the difference of two self-consistent total energies, with and without the hole (ΔSCF). The hole is spherical and has no spin, and the rest of the core is frozen. The runs have no spin. The electron leaves the slab. Our own classical correction turns the thin slab, with a hole in every cell, into a thick solid with one hole. It treats the hole as a charge in a layered dielectric (after Komsa and Pasquarello, Phys. Rev. Lett. 110, 095505, 2013), whose permittivity is the slab's own answer to a field in r²SCAN. With a hole the bands' fillings are held, with few or no empty bands, so VASP's warnings of too few bands and of their order are expected. The energy is minimised until a step gains under 3 meV, or for at most 16 steps (twice, if those still gain over 30), in PBEsol from the ground state's orbitals, and then in each other functional from the last one's. That aims at the state which grows out of the ground state, though where the hole pulls an empty level down, electrons can drift into it. Charges are Bader's, from critic2, and count the hole's own. They're only a rough guide to a shift, since a hole makes its atom's basin swell, and the border between two atoms of one element moves easily. So a species' gain of Bader electrons overstates what the hole draws from the slab, most of all where its atom is bonded to the surface. A bond here is a distance within about 0.4 Å of the sum of two covalent radii.", "scale": "The calculation gives only differences, so each functional is made to match one measured line of each element, which no shift depends on: Zr 3d5/2 at 178.8 eV from the Fermi level in zirconium (as given by the X-Ray Data Booklet), with HSE06 made to match r²SCAN on ZrCl4 gas instead; N 1s at 405.52 eV in NH3 gas (as given by Jana and Herbert, 2023); C 1s at 290.84 eV in CH4 gas (as given by Wang and Chong, 2025); O 1s at 539.9 eV in H2O gas (as given by Ozaki et al., 2016); Si 2p3/2 at 107.1 eV in SiH4 gas (our estimate from the 107.3 eV that Ozaki et al., 2016 give for Si 2p, which we take for the doublet's centre). ", "known_errors": "Our lab check was on OH, water and small molecules on oxides, half of them on TiO₂. r²SCAN missed 14 measured shifts between two lines of one element in one sample by 0.30 eV on average, or 11% of their mean size (HSE06 by 0.31 eV and PBEsol by 0.29 eV), and by 1.1 at most, and had the right sign in 14 of the 14 of 0.2 eV or more. It missed 4 distances between lines of unlike elements by 0.34 eV on average, or 0.16% (HSE06 by 0.26 eV and PBEsol by 0.53 eV), and by 0.5 at most. That met our own marks. It had no case like this one, with such a species on this sort of substrate, so these values' errors may be larger. A transition metal's own line in a compound is less sure: r²SCAN missed 6 measured shifts of Ti, Cr, Fe and Co between gases by 0.45 eV on average, or 18% (HSE06 by 0.30 eV). The scale of Zr is set in a metallic crystal, and carries over to other materials less well. On such scales r²SCAN's binding energies of gases were off from measurements by -0.1 to +0.1 eV for Sn, -1.2 to -0.3 eV for Ti, -1.1 to -0.3 eV for Cr, +0.3 to +0.4 eV for Fe and +0.2 to +0.9 eV for Co (at most 0.3%), and no other element was tested. A distance between such a line and another element's has that error too, and shifts between like compounds should be surer. On the molecules by which we chose the PAW files, r²SCAN's shifts differed on average from those of all-electron PySCF, whose whole core relaxes, by 0.05 eV for Zr (2%; 4 molecules; 0.05 eV in the final-state part alone), 0.04 eV for N (1%; 8 molecules; 0.02 eV in the final-state part alone), 0.05 eV for C (1%; 10 molecules; 0.03 eV in the final-state part alone), 0.03 eV for O (2%; 8 molecules; 0.05 eV in the final-state part alone) and 0.18 eV for Si (7%; 6 molecules; 0.11 eV in the final-state part alone). In tests on a few insulators and semiconductors, a line moved by 0.03 eV on average and 0.16 at most with the holes twice as far apart, at the same coverage (21 holes, in PBEsol); by 0.03 eV on average and 0.10 at most with a thicker slab (9 holes, in PBEsol); by 0.01 eV on average and 0.08 at most with a finer k-mesh (15 holes, in PBEsol); by 0.03 eV on average and 0.13 at most with a cutoff of 600 eV and exact projectors (9 holes, in r²SCAN). Between our thin slabs of one compound, the distance of the substrate's own lines from each other varies by up to about 0.4 eV (0.7 in SrTiO₃). No shift of a surface species from a free molecule was checked against measurements, and such a one also has the error of the face's vacuum level. The lines are for this coverage, and include the field of the species in the other cells. In three PBEsol tests outside metals, a quarter of the coverage moved a line by 0.14 to 0.37 eV, or 14 to 27% of the species' change to the vacuum level. A line also depends on its structure: bonds 0.02 Å shorter moved one molecule's Hf 4f by 0.22 eV.", "substrate": {"about": "Its own lines are of a hole on one atom near the clean slab's middle, which is only 5 Å under its outermost atoms, moved by their initial-state shifts to the mean of that element's atoms there.", "binding_energy_eV": {"Si 2p3/2": {"r²SCAN": 108.09, "HSE06": 108.1, "PBEsol": 107.83}, "O 1s": {"r²SCAN": 537.34, "HSE06": 537.28, "PBEsol": 537.31}}, "standard_deviation_of_those_atoms'_levels_in_r²SCAN_eV": {"Si": 0.22, "O": 0.18}, "electronic_permittivity_in_the_slab's_middle_in_r²SCAN": 2.3, "change_of_the_vacuum_level_from_the_clean_face's_in_r²SCAN_eV": 0.14}, "lines": [{"line": "Zr 3d5/2", "atom": "Zr1", "which_is": "Zr in ZrCp(NMe2)3 (which has no bond to the surface), bonded to 3 N and 5 C", "atoms_like_it_with_itself": 1, "bond_lengths_ang": {"N": [2.06, 2.06, 2.07], "C": [2.58, 2.58, 2.6, 2.6, 2.61]}, "height_over_the_clean_face's_outermost_heavy_atom_ang": 2.1, "binding_energy_eV": {"r²SCAN": 184.78, "HSE06": 184.74, "PBEsol": 184.46}, "shifts": [{"from": "free ZrCp(NMe2)3's Zr bonded to 3 N and 5 C", "eV": {"r²SCAN": -0.68, "HSE06": -0.66, "PBEsol": -0.73}, "initial-state_part_in_r²SCAN_eV": -0.09, "final-state_part_in_r²SCAN_eV": -0.59}], "in_r²SCAN": {"bader_charge_without_and_with_the_hole_e": [2.28, 2.15], "species'_gain_of_bader_electrons_with_the_hole": 0.05, "correction_for_the_hole's_images_already_included_eV": 2.59}}, {"line": "N 1s", "atom": "N2", "which_is": "N in ZrCp(NMe2)3 (which has no bond to the surface), bonded to 2 C and Zr", "atoms_like_it_with_itself": 3, "bond_lengths_ang": {"C": [1.45, 1.45], "Zr": [2.06]}, "height_over_the_clean_face's_outermost_heavy_atom_ang": 0.4, "binding_energy_eV": {"r²SCAN": 402.05, "HSE06": 402.07, "PBEsol": 402.2}, "shifts": [{"from": "free ZrCp(NMe2)3's N bonded to 2 C and Zr (the mean of 3 such atoms, at 402.79 eV in r²SCAN, which lie from 402.59 to 402.92)", "eV": {"r²SCAN": -0.74, "HSE06": -0.73, "PBEsol": -0.79}, "initial-state_part_in_r²SCAN_eV": -0.05, "final-state_part_in_r²SCAN_eV": -0.69}], "in_r²SCAN": {"bader_charge_without_and_with_the_hole_e": [-1.29, -1.21], "species'_gain_of_bader_electrons_with_the_hole": 0.04, "correction_for_the_hole's_images_already_included_eV": 2.51}}, {"line": "C 1s", "atom": "C3", "which_is": "C in ZrCp(NMe2)3 (which has no bond to the surface), bonded to 3 H and N", "atoms_like_it_with_itself": 6, "bond_lengths_ang": {"H": [1.09, 1.1, 1.1], "N": [1.45]}, "height_over_the_clean_face's_outermost_heavy_atom_ang": 0.5, "binding_energy_eV": {"r²SCAN": 289.92, "HSE06": 289.93, "PBEsol": 289.86}, "shifts": [{"from": "free ZrCp(NMe2)3's C bonded to 3 H and N", "eV": {"r²SCAN": -0.9, "HSE06": -0.88, "PBEsol": -0.95}, "initial-state_part_in_r²SCAN_eV": -0.12, "final-state_part_in_r²SCAN_eV": -0.78}], "in_r²SCAN": {"bader_charge_without_and_with_the_hole_e": [0.33, -0.76], "species'_gain_of_bader_electrons_with_the_hole": 0.04, "range_of_the_like_atoms'_initial-state_shifts_from_this_one_eV": [-0.11, 0.08], "correction_for_the_hole's_images_already_included_eV": 2.5}}, {"line": "C 1s", "atom": "C4", "which_is": "C in ZrCp(NMe2)3 (which has no bond to the surface), bonded to H, 2 C and Zr", "atoms_like_it_with_itself": 5, "bond_lengths_ang": {"H": [1.08], "C": [1.41, 1.42], "Zr": [2.58]}, "height_over_the_clean_face's_outermost_heavy_atom_ang": 2.8, "binding_energy_eV": {"r²SCAN": 289.0, "HSE06": 289.14, "PBEsol": 289.03}, "shifts": [{"from": "free ZrCp(NMe2)3's C bonded to H, 2 C and Zr", "eV": {"r²SCAN": -0.83, "HSE06": -0.81, "PBEsol": -0.87}, "initial-state_part_in_r²SCAN_eV": -0.22, "final-state_part_in_r²SCAN_eV": -0.61}], "in_r²SCAN": {"bader_charge_without_and_with_the_hole_e": [-0.11, -1.28], "species'_gain_of_bader_electrons_with_the_hole": 0.05, "range_of_the_like_atoms'_initial-state_shifts_from_this_one_eV": [-0.03, 0.03], "correction_for_the_hole's_images_already_included_eV": 2.65}}], "agreement_of_the_functionals": {"shifts_whose_sign_they_agree_on": 4, "shifts_whose_sign_they_disagree_on": 0, "their_mean_span": "0.06 eV, or 8% of the shifts' mean size"}, "clean_face's_top_atoms'_binding_energies_in_r²SCAN_eV": ["C bonded to 3 H and Si, 0.7 Å deep: 289.31"], "structure": {"about": "In Å, with z along the outward normal. The atoms with lines are numbered, and the rest of the species and the slab's nearest atoms follow.", "cell_ang": [[12.048, 0.0, 0.0], [-0.184, 12.041, 0.0], [0.0, 0.0, 26.0]], "atoms": ["Zr1 0.00 0.00 0.00", "N2 0.12 -1.12 -1.73", "C3 0.19 -2.56 -1.66", "C4 2.50 -0.03 0.63", "C 1.05 0.27 2.37", "C 1.92 0.94 1.48", "C 1.99 -1.30 1.00", "C 1.10 -1.11 2.08", "H 0.47 0.74 3.15", "H 2.10 2.01 1.45", "H 3.20 0.16 -0.17", "H 2.24 -2.24 0.53", "H 0.54 -1.88 2.58", "C -2.69 -1.56 0.20", "N -1.85 -0.53 0.76", "C -2.36 -0.08 2.04", "H -2.77 -2.44 0.86", "H -3.72 -1.19 0.05", "H -2.31 -1.88 -0.76", "H -2.39 -0.90 2.78", "H -3.39 0.30 1.94", "H -1.75 0.72 2.45", "C 0.15 -0.66 -3.10", "H 1.06 -0.97 -3.63", "H -0.70 -1.06 -3.68", "H 0.09 0.43 -3.15", "H -0.63 -3.02 -2.23", "H 1.13 -2.96 -2.09", "H 0.11 -2.91 -0.63", "C -1.27 2.90 -0.18", "N -0.28 1.94 -0.62", "C 0.82 2.57 -1.31", "H -1.69 3.47 -1.03", "H -0.84 3.64 0.51", "H -2.09 2.40 0.32", "H 0.50 3.03 -2.26", "H 1.30 3.37 -0.71", "H 1.59 1.84 -1.56", "H 4.19 1.51 -1.84", "H -4.07 -2.71 -2.12", "H 2.75 10.66 -2.08", "H -2.85 -3.80 -2.80", "H 3.15 0.85 -3.13", "H 3.51 2.58 -3.07", "H 4.46 11.10 -1.98", "H -2.23 1.18 -2.12", "H -3.83 0.92 -1.45", "O 2.83 8.21 -3.68", "O -3.13 3.55 -3.23", "H 3.90 9.56 -1.33", "O -1.53 0.10 -5.94", "C 3.93 1.58 -2.90", "H -3.24 -0.12 -2.76", "C 3.77 10.28 -2.14", "O -0.92 5.08 -3.73", "C -3.92 -3.69 -2.58", "O -1.23 2.70 -4.80", "O -1.21 -2.54 -6.38", "O 3.68 10.27 -5.07", "C -3.26 0.91 -2.39", "Si -2.02 4.05 -4.28", "O 1.38 6.16 -3.65"]}, "run_times": ["the ground state of a slab in VASP, in PBEsol and then r²SCAN and then HSE06, with its answer to a field (151 atoms): 1,556 s on 16 vCPUs (AMD EPYC).", "a core hole of a slab in VASP, in PBEsol and then r²SCAN and then HSE06, 4 runs (151 atoms): 728 to 1,104 s each on 16 vCPUs (AMD EPYC, Intel Xeon)."]}